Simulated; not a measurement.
{"formula": "MoCo10B3", "space_group": "Fm-3m", "property": "plasma frequency and Fermi velocity", "method": {"name": "r²SCAN", "program": "The DFT code and BoltzTraP2 26.3.1", "known_error": "In our tests on 28 metals, its plasma frequencies missed the measured ones by 13% in the median and were mostly too high, most of all in the magnets Fe and FeSn, at 1.7 and 2.6 times the measured."}, "notes": ["BoltzTraP2 interpolated the bands from 1240 irreducible k-points. The sums over the Fermi surface are at 300 K, without spin–orbit coupling. The plasma frequency is Drude's, unscreened. All electrons are taken to have one mean free path λ, which isn't calculated. Correlations that make electrons heavier are left out.", "These are the figures of the magnetic order that is given, and can change much with that order.", "The remaining notes are on the crystal's structure and ground state.", "r²SCAN puts the magnetic metals Cr, Fe and Co too low in energy beside many of their compounds, so one that has been made can seem unstable, most of all where that element is among its competing phases.", "r²SCAN can give a metal moments that are too large, or that the real one lacks, and can choose the wrong order."], "values": {"plasma_frequency_eV": 2.1, "rms_fermi_velocity_1e5_m_per_s": 1.77, "resistivity_times_mean_free_path_1e-16_ohm_m2": 26.7, "spin_polarisation_of_current_percent": 27}, "structure": {"cell": {"a": 10.36}, "sites": [["Mo", "8c", 0.25, 0.25, 0.25], ["Co", "32f", 0.3821, 0.3821, 0.3821], ["Co", "48h", 0, 0.1706, 0.1706], ["B", "24e", 0.2741, 0, 0]], "relaxed_in": "r²SCAN", "starting_structure": "a calculated one from the Alexandria database"}, "ground_state": {"method": "r²SCAN", "program": "dft", "energy_above_hull_meV_per_atom": 65, "magnetic_order": "ferromagnetic"}, "notes_on_the_results": {"notes": ["The mean plasma frequency is 1.68 eV for the majority spin and 1.27 eV for the minority spin, which add in squares. In these sums the two spins have 0.11 and 0.42 states per eV and atom, with root-mean-square velocities of 3.06 and 1.21 × 10⁵ m/s. With one relaxation time, the current's spin polarisation is 27%, in favour of the majority spin."]}, "run_times": {"this_property": ["r²SCAN single point with band energies, 24 runs (28 atoms, 7×7×7 k-mesh, spin-polarised): from 31 s (bands at 20 k-points) to 3.2 min (bands at 160 k-points) on 16 vCPUs, summing to 41 min.", "BoltzTraP2, band interpolation and Boltzmann transport, 6 runs (28 atoms): from 7 s (25 bands, 20 irreducible k-points) to 46 s (26 bands, 1,240 irreducible k-points) on 4 vCPUs (AMD EPYC), summing to 93 s.", "Together these used 11 vCPU-hours."]}}